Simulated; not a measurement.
{"formula": "Ca5Pd2Ag2", "space_group": "Cmce", "property": "optical response and colour of a metal", "method": {"name": "r²SCAN", "program": "dft", "known_error": "In our tests on 21 metals, its reflectance near 633 nm missed the measured one by 4 percentage points in the median, but by 19 to 28 in copper, TiN and AuAl₂, and in an earlier test by 38 in VN."}, "notes": ["The spectrum is that of independent particles, without local fields or spin–orbit coupling. The free electrons' damping isn't calculated, but taken as 0.1 eV. The transitions between bands are smeared by 0.1 eV, and their lifetimes, which would smooth peaks and dips, are left out.", "A reflectance is a flat surface's at normal incidence, and the colour is that of its mirror reflection in daylight. They and ε are means over polarisations. The film is free-standing and has that mean ε, and the sunlight is AM1.5G. The sphere is far smaller than the wavelength, and a value for a range is a mean over photon energy.", "r²SCAN puts the filled d bands of Ag too high, so any transitions from them begin too low, in a true metal by some tenths of an eV.", "The lowest plasmon is taken as the first energy at which ε₁ rises through zero with an ε₂ under 2, or under 5 if that zero is sharp. The strongest peak of energy loss can lie far higher. Over 8 eV ε₁ often grazes zero, so the plasmon can be many eV wide, and another zero could have counted. Its energy hasn't been tested against measurement."], "structure": {"cell": {"a": 15.51, "b": 7.8, "c": 7.82}, "sites": [["Ca", "4a", 0, 0, 0], ["Ca", "16g", 0.1305, 0.1723, 0.3309], ["Pd", "8f", 0, 0.1238, 0.625], ["Ag", "8d", 0.2078, 0, 0]], "relaxed_in": "r²SCAN", "starting_structure": "a calculated one from the Alexandria database"}, "values": {"unscreened_plasma_energy_of_free_electrons_eV": 3.15, "least_unscreened_plasma_energy_over_polarisations_eV": 3.01, "polarisation_of_plasmon_and_onset": "none, as they are those of the mean ε", "lowest_plasmon_eV": 9.32, "interband_onset_eV": null, "reflectance_percent": {"450 nm": 51, "550 nm": 57, "633 nm": 61, "650 nm": 62}, "permittivity_at_633_nm": {"ε1": -7.3, "ε2": 11}, "interband_ε2": {"0.5 eV": 60, "0.75 eV": 50, "1 eV": 35, "1.25 eV": 21, "1.5 eV": 14, "2 eV": 10, "3 eV": 5.3, "5 eV": 3.1}, "plasmonic_quality_−ε1/ε2_at_633_nm": 0.69, "colour_CIELAB": {"L*": 80, "a*": 0, "b*": 5, "C*": 5}, "sunlight_absorbed_by_an_opaque_piece_percent": 37, "daylight_through_a_10_nm_film_percent": 41, "width_of_hyperbolic_range_eV": 0.0, "absorption_of_a_small_sphere_in_water_um2_per_um3": {"400 to 700 nm": 36, "700 to 1350 nm": 6.7}, "mean_interband_ε2_from_800_to_2500_nm": 35}, "ground_state": {"method": "r²SCAN", "program": "dft", "energy_above_hull_meV_per_atom": 46, "magnetic_order": "none"}, "notes_on_the_results": {"notes": ["The free electrons' plasma energy is 3.15 eV (3.0 along a, 3.1 along b and 3.3 along c). With the transitions between bands, the lowest plasmon lies at 9.32 eV, where the mean ε₁ rises through zero and ε₂, with the free electrons' part, is 0.76.", "Up to 8 eV, the mean ε₂ of the transitions between bands has a local peak of 3.3 at 5.2 eV. It is already over 1 at 0.3 eV, the lowest energy that is looked at, so no onset is given. A clear window, in which it stays under 1 just above the plasmon, is looked for only where the plasmon lies under 5 eV.", "At 633 nm, depending on the polarisation, it reflects 60% along a, 61% along b and 63% along c, a contrast of 3 points.", "Between 0.5 and 5 eV, a small sphere of it in water absorbs with its most prominent peak at 4.48 eV, where its cross-section for each volume is 115 μm² per μm³ and ε is −1.7 + 2.7i for the polarisation that absorbs most. The sphere's plasmon needs ε₁ near −3.5 and a small ε₂.", "From 4.86 eV to 5.07 eV, ε₁ is negative for one polarisation and positive for another, and that is the widest of several such stretches. But to count as hyperbolic it has to be larger in size than ε₂ in both, and no such range is 0.05 eV wide. Within that stretch it comes nearest at 5.00 eV, where ε is −0.49 + 3.0i along a, −0.03 + 3.5i along b and 0.13 + 2.9i along c."]}, "run_times": {"this_property": ["r²SCAN single point with independent-particle optics (18 atoms, 144 k-points, 36-point k-mesh for the optics, 327 bands, k·p interpolation between the k-points): 99 s on 16 vCPUs (Intel Xeon)."]}}